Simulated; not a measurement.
{"formula": "K2CaCoF6", "space_group": "P2/m", "property": "Bader charges", "method": {"name": "r²SCAN+U (U = 2.3 eV on Co), with Bader's analysis of the density", "program": "our DFT code", "known_error": "In our tests on over 100 crystals, our DFT code's and VASP's mean charges of an element differed by 0.01 e in the median, and by about 0.3 e at most, in perchlorates, where our DFT code's match a calculation with all the electrons."}, "notes": ["A Bader charge is not an oxidation state: in a salt it's usually smaller, and in an alloy it also counts how the atoms share the space.", "Our own script averages the atoms' charges, and gives any maximum of the density on a bond between two like atoms of a non-metal or metalloid to those atoms.", "The remaining notes are on the crystal's structure and ground state.", "In our tests on five chlorides and bromides, the gap in r²SCAN with a U was up to 1.5 eV too narrow. We have tested no fluoride, whose gap may be several eV too narrow.", "r²SCAN+U can choose the wrong magnetic order, or give one to a crystal that really has none.", "With a U, an order of the d orbitals can distort a crystal far more than it really does."], "values": {"mean_charges_e": {"K": 0.9, "Ca": 1.65, "Co": 1.54, "F": -0.83}, "mean_basin_volumes_Å3": {"K": 19.8, "Ca": 10.8, "Co": 9.2, "F": 15.5}}, "structure": {"cell": {"a": 4.29, "b": 5.966, "c": 5.959, "beta": 90.07}, "sites": [["K", "1a", 0, 0, 0], ["K", "1f", 0, 0.5, 0.5], ["Ca", "1e", 0.5, 0.5, 0], ["Co", "1g", 0.5, 0, 0.5], ["F", "1b", 0, 0.5, 0], ["F", "1c", 0, 0, 0.5], ["F", "4o", 0.4957, 0.2389, 0.738]], "relaxed_in": "r²SCAN+U (U = 2.3 eV on Co)", "starting_structure": "a calculated one, made by putting other elements into a structure from the Materials Project or the Crystallography Open Database and relaxing it with the learned potential PET-OMat"}, "ground_state": {"method": "r²SCAN+U", "program": "our DFT code", "energy_above_hull_meV_per_atom": 32, "magnetic_order": "antiferromagnetic"}, "notes_on_the_results": {"notes": ["The remaining notes are on the crystal's structure and ground state.", "The crystal's structure is within 0.1 Å of space group P4/mmm.", "The crystal's relaxation began in space group P4/mmm with 10 atoms in the primitive cell, and didn't keep that symmetry."]}, "run_times": {"this_property": ["Our DFT code, r²SCAN+U single point with Bader charges (20 atoms, 150 k-points, spin-polarised): 17 s on 16 vCPUs (AMD EPYC)."]}}